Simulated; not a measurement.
{"formula": "Li3Y3HfS8", "space_group": "R-3m", "property": "phonon spectrum", "method": {"name": "harmonic phonons by finite displacements in r²SCAN", "program": "The DFT code for the forces and phonopy 4.13 for the interpolation, with our own scripts for the force constants and sums", "known_error": "In our tests of r²SCAN on insulators without moments, the highest optical frequency at Γ, without any longitudinal shift, was typically 1.3% from the measured one (91 crystals) and the entropy at 298 K 1.2% (62), with nine in ten within about 6 and 4%, but one soft polar mode was 30% too low."}, "notes": ["The force constants are from frozen waves at 4 distinct wavevectors, on a superlattice that is at least 15 Å across.", "The LO–TO splitting is from Born charges and ε∞ found by perturbation theory with r²SCAN.", "The optical frequencies at Γ are without the shift of the longitudinal modes.", "The sums over the modes are given whether or not the crystal survives to each temperature, and leave out anharmonicity and thermal expansion.", "An instability between the calculated wavevectors could be missed, as could a weak one to a uniform strain.", "The Debye temperature is that of a Debye spectrum with the same mean frequency, and can lie far from the usual one, which rests on the sound waves.", "The dispersion's lines are in the reciprocal axes of the conventional cell, and run from Γ up to the wave that doubles the primitive cell. A point with * is interpolated, which is least sure for the lowest branches, and can make a real mode imaginary. At ζ = 0 the longitudinal modes have their shift for that direction.", "Wavevectors q are in the reciprocal axes of the conventional cell.", "The values leave out spin–orbit coupling.", "The remaining notes are on the crystal's structure and ground state.", "The gap in r²SCAN is typically 20 to 30% too narrow, by our tests."], "values": {"has_imaginary_modes": false, "highest_frequency_cm-1": 353, "optical_frequencies_at_gamma_cm-1": [67, 75, 75, 95, 95, 110, 142, 142, 153, 153, 159, 159, 185, 185, 198, 203, 203, 212, 212, 213, 214, 214, 214, 224, 224, 224, 224, 224, 224, 244, 244, 257, 260, 260, 292, 295, 297, 297, 298, 298, 318, 319], "highest_longitudinal_frequency_at_gamma_cm-1": 353, "frequencies_at_zone_boundary_cm-1": {"q = (0, 0, 3/2)": [37, 37, 67, 85, 88, 88, 105, 105, 110, 149, 149, 159, 171, 171, 174, 183, 183, 189, 189, 208, 213, 213, 218, 219, 219, 220, 220, 220, 232, 232, 255, 257, 260, 260, 265, 265, 265, 266, 268, 268, 294, 294, 316, 328, 346], "q = (1/2, 0, 1/2)": [52, 65, 66, 69, 73, 86, 92, 131, 133, 137, 138, 151, 163, 170, 179, 181, 181, 195, 196, 209, 210, 214, 214, 218, 226, 227, 230, 231, 232, 236, 241, 246, 248, 259, 261, 262, 267, 278, 280, 281, 286, 286, 312, 342, 344], "q = (0, 1/2, 1)": [62, 62, 69, 76, 82, 94, 96, 131, 134, 134, 137, 152, 157, 175, 176, 176, 181, 203, 205, 207, 208, 212, 215, 215, 219, 221, 232, 234, 238, 239, 246, 247, 247, 252, 261, 265, 266, 270, 284, 289, 295, 299, 302, 311, 324]}, "dispersion_cm-1": {"(ζ, 0, 0)": {"ζ = 0": [0, 0, 0, 67, 75, 76, 95, 96, 110, 142, 142, 153, 153, 159, 159, 185, 198, 199, 203, 210, 212, 213, 214, 214, 214, 219, 224, 224, 224, 224, 225, 244, 244, 257, 260, 260, 292, 295, 295, 297, 298, 298, 318, 319, 353], "ζ = 3/4*": [47, 59, 72, 74, 81, 84, 98, 109, 119, 148, 149, 156, 158, 168, 169, 185, 185, 192, 202, 208, 209, 215, 215, 219, 223, 223, 225, 227, 231, 234, 247, 250, 253, 255, 260, 263, 265, 274, 275, 277, 291, 307, 316, 324, 338], "ζ = 3/2": [62, 62, 69, 76, 82, 94, 96, 131, 134, 134, 137, 152, 157, 175, 176, 176, 181, 203, 205, 207, 208, 212, 215, 215, 219, 221, 232, 234, 238, 239, 246, 247, 247, 252, 261, 265, 266, 270, 284, 289, 295, 299, 302, 311, 324]}, "(ζ, ζ, 0)": {"ζ = 0": [0, 0, 0, 67, 75, 76, 95, 96, 110, 142, 142, 153, 153, 159, 159, 185, 198, 199, 203, 210, 212, 213, 214, 214, 214, 219, 224, 224, 224, 224, 225, 244, 244, 257, 260, 260, 292, 295, 295, 297, 298, 298, 318, 319, 353], "ζ = 1/3*": [58, 64, 72, 77, 81, 82, 101, 126, 127, 141, 149, 149, 160, 168, 171, 177, 192, 196, 203, 208, 211, 214, 218, 219, 222, 224, 227, 233, 233, 237, 245, 245, 246, 258, 261, 261, 270, 271, 279, 282, 286, 300, 313, 321, 332], "ζ = 1/2": [62, 62, 69, 76, 82, 94, 96, 131, 134, 134, 137, 152, 157, 175, 176, 176, 181, 203, 205, 207, 208, 212, 215, 215, 219, 221, 232, 234, 238, 239, 246, 247, 247, 252, 261, 265, 266, 270, 284, 289, 295, 299, 302, 311, 324]}, "(0, 0, ζ)": {"ζ = 0": [0, 0, 0, 68, 75, 75, 95, 95, 110, 142, 142, 153, 153, 159, 159, 185, 185, 203, 203, 205, 212, 212, 213, 214, 214, 224, 224, 224, 224, 225, 225, 244, 244, 257, 260, 260, 292, 294, 297, 297, 298, 298, 318, 318, 349], "ζ = 3/4*": [26, 26, 51, 74, 83, 83, 99, 99, 110, 148, 148, 154, 154, 159, 165, 185, 185, 199, 199, 208, 213, 213, 215, 217, 217, 222, 223, 223, 228, 228, 235, 250, 250, 257, 259, 259, 272, 283, 283, 291, 299, 299, 318, 323, 348], "ζ = 3/2": [37, 37, 67, 85, 88, 88, 105, 105, 110, 149, 149, 159, 171, 171, 174, 183, 183, 189, 189, 208, 213, 213, 218, 219, 219, 220, 220, 220, 232, 232, 255, 257, 260, 260, 265, 265, 265, 266, 268, 268, 294, 294, 316, 328, 346]}}, "density_of_states": {"bin_width_cm-1": 20, "percent_of_modes": [0, 1, 2, 7, 5, 2, 4, 8, 5, 6, 14, 13, 11, 8, 6, 4, 3, 1]}, "mean_frequency_cm-1": 202, "mean_frequency_by_element_cm-1": {"Li": 198, "Y": 149, "Hf": 108, "S": 234}, "debye_temperature_of_the_mean_frequency_K": 387, "widest_gap_cm-1": 0, "zero_point_energy_meV_per_atom": 37.5, "vibrational_free_energy_meV_per_atom": {"50 K": 37, "100 K": 34, "200 K": 19, "298 K": -6, "600 K": -126, "1000 K": -344}, "vibrational_entropy_J_per_K_mol_atoms": {"50 K": 2.3, "100 K": 8.4, "200 K": 20.4, "298 K": 29.1, "600 K": 45.7, "1000 K": 58.3}, "isochoric_heat_capacity_J_per_K_mol_atoms": {"50 K": 4.8, "100 K": 13.2, "200 K": 20.7, "298 K": 22.9, "600 K": 24.4, "1000 K": 24.7}, "isochoric_specific_heat_at_298_K_J_per_g_K": 0.475, "mean_on_site_force_constant_N_per_m": {"Li": 17, "Y": 147, "Hf": 179, "S": 110}, "rms_displacement_along_one_axis_at_298_K_Å": {"Li": 0.187, "Y": 0.093, "Hf": 0.09, "S": 0.092}, "rms_displacement_along_one_axis_at_0_K_Å": {"Li": 0.115, "Y": 0.041, "Hf": 0.034, "S": 0.051}, "rms_displacement_by_axis_at_298_K_Å": {"Li": {"c": 0.166, "perpendicular to c": 0.197}, "Y": {"c": 0.114, "perpendicular to c": 0.081}, "Hf": {"c": 0.104, "perpendicular to c": 0.082}, "S": {"c": 0.096, "perpendicular to c": 0.09}}}, "structure": {"cell": {"a": 7.749, "c": 18.444}, "sites": [["Li", "9d", 0.5, 0, 0.5], ["Y", "9e", 0.5, 0, 0], ["Hf", "3a", 0, 0, 0], ["S", "6c", 0, 0, 0.25], ["S", "18h", 0.1566, 0.8434, 0.0798]], "relaxed_in": "r²SCAN", "starting_structure": "a calculated one from the Alexandria database"}, "ground_state": {"method": "r²SCAN", "program": "dft", "energy_above_hull_meV_per_atom": 0, "magnetic_order": "none"}, "notes_on_the_results": {"notes": ["The zone's boundary is listed only where a wave doubles the cell. The softest mode there has 37% of its kinetic energy on Y, 33% on Hf and 30% on S, and moves the atoms mostly perpendicular to c. Hf moves furthest.", "The spectrum has no gap wider than 6 cm⁻¹."]}, "run_times": {"this_property": ["r²SCAN single point (15 atoms, 4×4×4 k-mesh): 20 s on 4 vCPUs (Intel Xeon).", "r²SCAN single point, 49 runs: from 5 s (15 atoms, 4×4×4 k-mesh) to 51 s (30 atoms, 32 k-points) on 16 vCPUs, summing to 18 min.", "r²SCAN DFPT permittivity and Born charges with their ground state (15 atoms, 4×4×4 k-mesh, further k-points of its own for the field's response): 24 s on 16 vCPUs (Intel Xeon).", "phonopy, phonon spectrum and thermal properties from given force constants (15 atoms): 1 s on 4 vCPUs (AMD EPYC).", "phonopy, phonon density of states from given force constants (15 atoms): 1 s on 4 vCPUs (AMD EPYC).", "phonopy, phonon dispersion from given force constants (15 atoms): 1 s on 4 vCPUs (AMD EPYC).", "Together these used 4.9 vCPU-hours."]}}